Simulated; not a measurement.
{"formula": "TiPdZn", "space_group": "P-3m1", "property": "electric field gradients and quadrupole couplings", "method": {"name": "r²SCAN", "program": "our DFT code", "known_error": "In our tests on 74 crystals, 83 quadrupole couplings of various elements lay typically 10% from the measured ones, and within 25% four times in five, though small ones can be far off."}, "notes": ["The gradients are for atoms at rest. Vzz is the tensor's principal value of largest size. A coupling is the size of eQVzz/h, for the isotope's tabulated quadrupole moment Q (Stone, IAEA, INDC(NDS)-0833, 2021). A site's number counts its element's sites in the structure's order.", "The gradient at Pd is what is left of large parts that cancel. In our repeats of gradients over 0.3 × 10²¹ V/m² that passed our other checks, our DFT code's and VASP's sizes differed by over a quarter at 3 of 36 sites of Pd and 12 of 55 of Pt."], "caution": "Some of these results are doubtful; see the notes after them.", "structure": {"cell": {"a": 4.415, "c": 5.353}, "sites": [["Ti", "2d", "1/3", "2/3", 0.2108], ["Pd", "2d", "1/3", "2/3", 0.727], ["Zn", "1a", 0, 0, 0], ["Zn", "1b", 0, 0, 0.5]], "relaxed_in": "r²SCAN", "starting_structure": "a calculated one from the Open Quantum Materials Database"}, "values": {"sites": {"Ti": {"Vzz_1e21_V_per_m2": 1.4, "asymmetry": 0.0, "isotope": "49Ti", "quadrupole_coupling_size_MHz": 8.38, "highest_NQR_line_MHz": 1.8}, "Pd": {"Vzz_1e21_V_per_m2": 1.32, "asymmetry": 0.0, "isotope": "105Pd", "quadrupole_coupling_size_MHz": 21.1, "highest_NQR_line_MHz": 6.32}, "Zn1": {"Vzz_1e21_V_per_m2": 0.33, "asymmetry": 0.0, "Vzz_axis": "along c (towards a neighbouring Zn)", "isotope": "67Zn", "quadrupole_coupling_size_MHz": 0.961, "highest_NQR_line_MHz": 0.288}, "Zn2": {"Vzz_1e21_V_per_m2": 0.9, "asymmetry": 0.0, "Vzz_axis": "along c (towards a neighbouring Zn)", "isotope": "67Zn", "quadrupole_coupling_size_MHz": 2.64, "highest_NQR_line_MHz": 0.793}}}, "ground_state": {"method": "r²SCAN", "program": "our DFT code", "energy_above_hull_meV_per_atom": 30, "magnetic_order": "none"}, "notes_on_the_results": {"notes": ["At Ti and Pd, a coarser mesh of k-points may change the gradient by up to a quarter, or by 0.04 × 10²¹ V/m² where it is small.", "The remaining notes are on the crystal's structure and ground state.", "The crystal lies 30 meV per atom above another structure of this formula, one built by analogy with a form of TiPtAl, in space group P6_3/mmc."]}, "run_times": {"this_property": ["Our DFT code, r²SCAN single point with electric field gradients (6 atoms, 4,500 k-points): 13 s on 16 vCPUs (AMD EPYC).", "Our DFT code, r²SCAN single point with electric field gradients (6 atoms, 2,304 k-points): 29 s on 4 vCPUs (Intel Xeon).", "Together these used 5.4 vCPU-minutes."]}}